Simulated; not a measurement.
{"formula": "BaEu", "space_group": "P4/nmm", "property": "electric field gradients and quadrupole couplings", "method": {"name": "r²SCAN", "program": "dft", "known_error": "In our tests on 74 crystals, none a known magnet or with a U, 83 quadrupole couplings lay typically 10% from the measured ones, but small ones can be far off, and in four salts with nearly degenerate d orbitals Fe's Mössbauer splittings were mostly 1.6 to 3 times too large."}, "notes": ["The gradients are for atoms at rest. Vzz is the tensor's principal value of largest size. A coupling is the size of eQVzz/h, for the isotope's tabulated quadrupole moment Q (Stone, IAEA, INDC(NDS)-0833, 2021).", "Spin–orbit coupling is left out, which can move the gradients at and beside Eu. In our tests it moved some heavy elements' by next to nothing, and Bi's in Bi₂Se₃ by over half.", "We haven't compared a gradient at Eu with measurement, so the known error doesn't cover it.", "The gradients are those of the magnetic state, whose order, uneven filling of the orbitals or slight distortion can give a site a gradient or an asymmetry that the structure's symmetry forbids. Where it makes a site's atoms differ, the largest is given. An NQR line leaves out the hyperfine field of that order, which would split it.", "The remaining notes are on the crystal's structure and ground state.", "r²SCAN puts Eu's filled 4f levels too high, which narrows the gap of a compound of divalent Eu or closes it, and its volume can be 5% too small.", "r²SCAN can choose the wrong magnetic order in a metal."], "caution": "Some of these results are doubtful; see the notes after them.", "values": {"sites": {"Ba": {"Vzz_1e21_V_per_m2": -4.02, "asymmetry": 0.0, "Vzz_axis": "along c", "isotope": "137Ba", "quadrupole_coupling_size_MHz": 22.9, "highest_NQR_line_MHz": 11.5}, "Eu": {"Vzz_1e21_V_per_m2": 4.5, "asymmetry": 0.0, "isotope": "151Eu", "quadrupole_coupling_size_MHz": 98.3, "highest_NQR_line_MHz": 29.5}}}, "structure": {"origin_choice": 2, "cell": {"a": 4.224, "c": 12.288}, "sites": [["Ba", "2c", 0.25, 0.25, 0.1479], ["Eu", "2c", 0.25, 0.25, 0.5929]], "relaxed_in": "r²SCAN", "starting_structure": "a calculated one from the Alexandria database"}, "ground_state": {"method": "r²SCAN", "program": "dft", "energy_above_hull_meV_per_atom": 22, "magnetic_order": "antiferromagnetic"}, "notes_on_the_results": {"notes": ["At Eu, a coarser mesh of k-points may change the gradient by up to a quarter, or by 0.04 × 10²¹ V/m² where it is small.", "The remaining notes are on the crystal's structure and ground state.", "The crystal's relaxation moved far from the starting structure."]}, "run_times": {"this_property": ["r²SCAN single point with electric field gradients, 2 runs (8 atoms, spin-polarised): 62 s (484 k-points) and 72 s (900 k-points) on 16 vCPUs (Intel Xeon)."]}}